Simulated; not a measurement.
{"formula": "BaAl2Se4", "space_group": "I4/m", "property": "spin–orbit splittings at the band edges", "method": {"name": "r²SCAN with spin–orbit coupling", "program": "dft", "known_error": "In our tests on 11 semiconductors with no atom heavier than tellurium, r²SCAN's split-off energies were typically 5% under the measured ones (in Carrier and Wei, arXiv:cond-mat/0403409), while its gaps are usually too narrow, and its spin splittings have had only one test against measurement (Sakano et al., arXiv:1205.3005)."}, "notes": ["The bands, and so the gap, were made self-consistent with spin–orbit coupling, with no atom moved.", "The crystal has an inversion, which with time reversal keeps every level twofold, so no band's spins are split.", "Coordinates of k are in the reciprocal axes of the conventional cell.", "The remaining notes are on the crystal's structure and ground state.", "The gap in r²SCAN+rVV10 is typically 20 to 30% too narrow, by our tests."], "structure": {"cell": {"a": 8.082, "c": 5.959}, "sites": [["Ba", "2a", 0, 0, 0], ["Al", "4d", 0, 0.5, 0.25], ["Se", "8h", 0.1895, 0.3671, 0]], "relaxed_in": "r²SCAN+rVV10", "starting_structure": "a calculated one from the Alexandria database"}, "values": {"r²SCAN_gap_without_the_coupling_eV": 3.11, "r²SCAN_gap_with_the_coupling_eV": 3.09, "valence_top_at": "Γ", "conduction_bottom_at": "zone-boundary point k = (0.5, 0.5, 0)", "valence_spin_splitting_meV": 0, "valence_spin_splitting_coefficient_α_eV_Å": 0, "conduction_spin_splitting_meV": 0, "conduction_spin_splitting_coefficient_α_eV_Å": 0}, "ground_state": {"method": "r²SCAN+rVV10", "program": "dft", "energy_above_hull_meV_per_atom": 61, "magnetic_order": "none"}, "notes_on_the_results": {"notes": ["Without the coupling, neither edge is a threefold level that lies clear of the other bands, so no split-off energy is given.", "The remaining notes are on the crystal's structure and ground state.", "The crystal lies 61 meV per atom above another structure of this formula, one from the Materials Project in space group Cccm."]}, "run_times": {"this_property": ["r²SCAN single point, 2 runs (7 atoms): 5 s (45 k-points) and 9 s (256 k-points) on 4 vCPUs (AMD EPYC).", "r²SCAN single point with band energies, 4 runs (7 atoms, 45 k-points): from 4 s (bands at 10 k-points) to 10 s (bands at 42 k-points) on 4 vCPUs (AMD EPYC), summing to 30 s.", "r²SCAN+SOC single point with band energies (7 atoms, 45 k-points, with a search for the band edges over many further k-points): 10 s on 16 vCPUs (AMD EPYC).", "Together these used 5.6 vCPU-minutes."]}}